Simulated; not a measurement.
{"formula": "TiRhGa", "space_group": "P6_3/mmc", "property": "magnetic ground state among collinear orders", "method": {"name": "r²SCAN", "program": "dft", "known_error": "On metals with no moment on V to Ni or in an f shell in our tests, it told rightly whether a magnet has a net moment or is an antiferromagnet in 4 of 7, gave moments to 7 of 18 that have no magnetic order, and made weak magnets' moments several times too large. Its competing phases and elements may have used any of our builds. Put on one zero, their energies agreed within 0.13 meV per atom in nine of ten, but about one magnetic run in fifty ended in another state."}, "notes": ["The moments are spins alone, and a site's is that within a sphere whose radius is about 0.4 of its atom's shortest bond."], "caution": "Some of these results are doubtful; see the notes after them.", "structure": {"cell": {"a": 4.371, "c": 5.271}, "sites": [["Ti", "2a", 0, 0, 0], ["Rh", "2c", "1/3", "2/3", 0.25], ["Ga", "2d", "1/3", "2/3", 0.75]], "relaxed_in": "r²SCAN", "starting_structure": "a calculated one from the Open Quantum Materials Database"}, "values": {"magnetic_order": "antiferromagnetic", "kind_of_order_is_decided_in_this_method": true, "net_moment_μB_per_formula_unit": 0.0, "site_moments_μB": {"Ti": [0.34, -0.34]}, "list_of_orders": [{"order": "the ground state's order (spins opposed in half of the Ti–Ti pairs at 2.62 Å and 2/3 at 4.37 Å)", "energy_meV_per_magnetic_atom": -8.2}, {"order": "spins opposed in half of the Ti–Ti pairs at 2.62 Å and 1/3 at 4.37 Å", "energy_meV_per_magnetic_atom": -7.6}, {"order": "spins opposed in half of the Ti–Ti pairs at 2.62 Å and none at 4.37 Å", "energy_meV_per_magnetic_atom": -3.7}, {"order": "parallel spins (0.1 μB on Ti)", "energy_meV_per_magnetic_atom": 0}]}, "ground_state": {"method": "r²SCAN", "program": "dft", "energy_above_hull_meV_per_atom": 19}, "notes_on_the_results": {"notes": ["By their coarse meshes of k-points, the list's energies can be several meV off.", "Another structure of this formula, one built by analogy with a form of HfRhGa, in space group P-62m, lies 16 meV per atom below the crystal.", "Spins are opposed in half of the Ti–Ti pairs at 2.64 Å. The spins form (101) layers 1.5 Å apart, two up and two down. Only some starts reach its moments, and DFT often gives such a metal moments that the real one lacks, so this one's may not be real.", "This is the lowest state found from eight collinear starts. The list's distances and energies, per Ti, are from rougher runs with fewer k-points, on the structure relaxed from parallel spins. With the two compared states relaxed and with the full k-points, this state lies 12.4 meV per Ti below the state without moments. The list leaves out further states, from +7.3 up.", "In its magnetic order, a distortion shifts atoms by up to 0.02 Å, which is averaged out in the structure that is given."]}}